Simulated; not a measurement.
{"formula": "NaRhZrO4", "space_group": "Imma", "property": "point defect", "of": {"defect": "Er on Na's site"}, "method": {"name": "HSE06 supercell at one k-point, with the atoms held where r²SCAN left them after a search in PBEsol, and corrected for its size, with the 4f electrons of Er held in the core, as many as Er³⁺ has", "program": "VASP 6.6.1, with our DFT code for the band gap and the permittivities, and pydefect 0.10.1 for the correction", "known_error": "This sort of defect wasn't checked systematically, but donors' levels deeper than 0.1 eV were 0.3 eV from measured ones on average, and anion vacancies' 0.5 eV; any level at which the 4f shell of Er gains or loses an electron is missing, and so is any charge that needs one."}, "notes": ["Charges from +2 to −4 were calculated, in a supercell of 84 atoms whose images lie 10.7 Å apart. There, at one mean-value k-point, away from Γ, VASP relaxed 33 defect structures with PBEsol, and then, with r²SCAN, the best at each charge that the defect held. A relaxation stops, often at its first step in the second functional, once it is predicted to gain under 4 meV more in the first or 8 meV in the second, and that gain is counted. One that runs out of steps may have up to 50 meV left. The size correction (after Kumagai and Oba) uses a static permittivity of 17 to 20 by axis.", "Only the nearest neighbours are listed, so longer bonds may be left out.", "In such a compound of Rh, HSE06's gap may be too wide as well as too narrow, and the levels' depths err with it.", "The remaining notes are on the crystal's structure and ground state.", "In our tests on compounds of Rh, Ir, Pd, Pt or Au with oxygen or a halogen, the gap in r²SCAN was typically 30 to 50% narrower than HSE06's, which may itself be too wide."], "caution": "Some of these results are doubtful; see the notes after them.", "structure": {"cell": {"a": 6.469, "b": 6.528, "c": 8.451}, "sites": [["Na", "4e", 0, 0.25, 0.6178], ["Rh", "4c", 0.25, 0.25, 0.25], ["Zr", "4a", 0, 0, 0], ["O", "8h", 0, 0.0485, 0.2469], ["O", "8i", 0.2067, 0.25, 0.0043]], "relaxed_in": "r²SCAN", "starting_structure": "a calculated one from the Alexandria database"}, "values": {"host_band_gap_eV": 3.08, "stable_charges": null, "transition_levels": [{"charges": "+2/0", "above_valence_band_eV": 1.58, "below_conduction_band_eV": 1.5}, {"charges": "0/-1", "above_valence_band_eV": 2.0, "below_conduction_band_eV": 1.08}, {"charges": "-1/-2", "above_valence_band_eV": null, "below_conduction_band_eV": null}, {"charges": "-2/-3", "above_valence_band_eV": null, "below_conduction_band_eV": null}, {"charges": "-3/-4", "above_valence_band_eV": null, "below_conduction_band_eV": null}]}, "ground_state": {"method": "r²SCAN", "program": "our DFT code", "energy_above_hull_meV_per_atom": 107, "magnetic_order": "none"}, "notes_on_the_results": {"notes": ["VASP then ran HSE06 on seven of the defect's structures and on the perfect cell, with the atoms held. Those are the states that were stable in r²SCAN or might become so, and the hybrid hasn't tested any other charge. The valence-band top is the perfect cell's highest level, moved by r²SCAN's step from its k-point to the true top, and the gap of 3.1 eV is HSE06's by our DFT code.", "The study in r²SCAN has these doubts. At a charge of −4, but for the move of the conduction-band bottom to HSE06's, electrons are bound hardly more deeply than in the perfect crystal, if at all, and may lie on the host. So that charge isn't counted. At a charge of −2, but for the move of the conduction-band bottom to HSE06's, electrons are bound hardly more deeply than in the perfect crystal, if at all, and may lie on the host. So that charge isn't counted. Whether a charge more negative than 0 is stable isn't known, since that turns on an energy that this method can't give. The hybrid ran only on its structures, so a level beside a charge of −2 and −4 isn't settled here either.", "As the Fermi level rises through the gap, the defect's charge seems to go from +2 to 0, then −1, then −2, then −3, then −4. (+2/0) lies 1.58 eV above the valence-band top and 1.50 eV below the conduction-band bottom. It takes more than one electron at once (negative U), and there the charge +1 lies 0.29 eV higher. (0/−1) lies 2.00 eV above the valence-band top and 1.08 eV below the conduction-band bottom. (−1/−2) isn't settled, and came out 2.08 eV above the valence-band top and 1.00 eV below the conduction-band bottom. (−2/−3) isn't settled, and came out 2.28 eV above the valence-band top and 0.80 eV below the conduction-band bottom. (−3/−4) isn't settled, and came out 2.57 eV above the valence-band top and 0.51 eV below the conduction-band bottom.", "Counting from the valence-band top, the study from r²SCAN's energies, in the same gap, has (+2/0) at 1.48 eV; (0/−2) at 1.95 eV; (−2/−3) at 2.36 eV; (−3/−4) at 2.54 eV. Not all of that study's levels are settled.", "At a charge of +2, it has 4 O at 2.11 to 2.16 Å, where Na had 4 O at 2.16 to 2.26 Å. At a charge of 0, it has 5 O at 2.11 to 2.21 Å, where Na had 4 O at 2.16 to 2.26 Å, and one O atom has moved 1.2 Å towards the defect's site. At a charge of −1, with one unpaired electron and 80% of the atoms' spin on one Rh, it has 5 O at 2.12 to 2.22 Å, where Na had 4 O at 2.16 to 2.26 Å, and one O atom has moved 1.2 Å towards the defect's site. At a charge of −2, it has 5 O at 2.14 to 2.20 Å, where Na had 4 O at 2.16 to 2.26 Å, and 2 O atoms have moved 1.0 to 1.1 Å off their sites. At a charge of −3, with one unpaired electron and 80% of the atoms' spin on one Rh, it has 5 O at 2.14 to 2.19 Å, where Na had 4 O at 2.16 to 2.26 Å, and 2 O atoms have moved 1.0 to 1.1 Å off their sites.", "At a charge of −4 at least one starting structure didn't settle, or rearranged the whole cell, and is left out. The 4f electrons of Er are held in the core, so any band edge, level or trapping that they would bring is left out."]}, "run_times": {"this_property": ["Our DFT code, r²SCAN single point (14 atoms, 4×4×4 k-mesh): 6 s on 4 vCPUs (Intel Xeon).", "Our DFT code, HSE06 single point with band energies (14 atoms, 4×4×4 k-mesh, bands at 4 k-points): 80 s on 16 vCPUs (Intel Xeon).", "Our DFT code, r²SCAN single point with band energies (14 atoms, 5×5×5 k-mesh, bands at 4 k-points): 10 s on 4 vCPUs (Intel Xeon).", "Our DFT code, r²SCAN DFPT Γ-point phonons, permittivity and Born charges with their ground state (14 atoms, 96 k-points, further k-points of its own for the field's response): 65 s on 16 vCPUs (Intel Xeon).", "pydefect, finite-size charge corrections, 39 runs: 2 to 6 s each on 4 vCPUs, summing to 1.9 min.", "Its runs, timed or not, include those on the perfect crystal, and the semilocal search for the defect's structures."]}}